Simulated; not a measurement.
{"series": "Core levels after adsorption of aromatic rings on fluorinated monoclinic HfO₂(-111), with 18.3 F per nm²", "what_changes": "the ring", "about": "These values are gathered from the members' own records, and the series may have further members that aren't given here. A pair of members is compared in the methods that have both. The methods disagree on it if two put it in opposite orders, each by more than any stated margin, and it's otherwise too close to tell if one is within that margin. Signs are counted likewise. A percentage is null where the mean size is within the margin. Agreement between methods doesn't show that they're right.", "quantities": [{"quantity": "N 1s binding energy from the clean face's vacuum level, in eV", "methods_and_checks": ["Plane-wave PAW DFT in VASP 6.6.1, as the difference of total energies with and without a core hole, corrected on a surface for the hole's periodic images. Each functional takes the same structure, which r²SCAN+rVV10 in our DFT code relaxed, mostly from a learned potential's proposal. Each element's binding energies are tied to one measured line, so the functionals' agreement on their size shows little, and it's their changes between members that test them. The runs have a frozen core, and on our test molecules r²SCAN's 2p shifts of Al, Si, P and S were on average 6 to 7% larger than all-electron PySCF's, by up to 0.6 eV, and some metals' were off by as large a share or more. A small shift whose initial- and final-state parts nearly cancel can be off by a larger one. A member with unlike atoms of an element gives the sort that its note names. Unless the quantity names an element, that atom can be of another element from one member to the next, as the one that binds comes first. Outside metals each face has its own zero, its vacuum level, so a change of binding energy between faces includes that of their potentials, and spectra wouldn't show it as it stands. Members can differ in their site and coverage, and their own records have the known errors."], "members": [{"member": "pyridine", "note": "1s of N in pyridine, bonded to 2 C, and to Hf of the surface; its sort is unchecked against measurements", "r²SCAN": 406.04, "HSE06": 406.13, "PBEsol": 406.08}, {"member": "benzotriazole", "note": "1s of N in benzotriazole, bonded to 2 N, and to Hf of the surface; its sort is unchecked against measurements", "r²SCAN": 407.99, "HSE06": 408.15, "PBEsol": 407.98}], "agreement": {"margin": 0.1, "all methods": {"on_each_member's_sign": {"agree": 2, "disagree": 0}, "on_each_pair's_order": {"agree": 1, "disagree": 0}}, "HSE06 against r²SCAN": {"on_each_member's_sign": {"agree": 2, "disagree": 0}, "on_each_pair's_order": {"agree": 1, "disagree": 0}, "mean_difference": 0.125, "mean_absolute_difference_as_percent_of_the_mean_size": 0.0, "mean_absolute_difference_in_changes_between_members_as_percent_of_their_mean_size": 3.6}, "PBEsol against r²SCAN": {"on_each_member's_sign": {"agree": 2, "disagree": 0}, "on_each_pair's_order": {"agree": 1, "disagree": 0}, "mean_difference": 0.015, "mean_absolute_difference_as_percent_of_the_mean_size": 0.0, "mean_absolute_difference_in_changes_between_members_as_percent_of_their_mean_size": 2.6}}}, {"quantity": "shift of the named atom's line from the free molecule's, in eV", "methods_and_checks": ["Plane-wave PAW DFT in VASP 6.6.1, as the difference of total energies with and without a core hole, corrected on a surface for the hole's periodic images. Each functional takes the same structure, which r²SCAN+rVV10 in our DFT code relaxed, mostly from a learned potential's proposal. Each element's binding energies are tied to one measured line, so the functionals' agreement on their size shows little, and it's their changes between members that test them. The runs have a frozen core, and on our test molecules r²SCAN's 2p shifts of Al, Si, P and S were on average 6 to 7% larger than all-electron PySCF's, by up to 0.6 eV, and some metals' were off by as large a share or more. A small shift whose initial- and final-state parts nearly cancel can be off by a larger one. A member with unlike atoms of an element gives the sort that its note names. Unless the quantity names an element, that atom can be of another element from one member to the next, as the one that binds comes first. Outside metals each face has its own zero, its vacuum level, so a change of binding energy between faces includes that of their potentials, and spectra wouldn't show it as it stands. Members can differ in their site and coverage, and their own records have the known errors."], "members": [{"member": "pyridine", "note": "1s of N in pyridine, bonded to 2 C, and to Hf of the surface; counted from free pyridine's N bonded to 2 C; its sort is unchecked against measurements", "r²SCAN": 1.46, "HSE06": 1.52, "PBEsol": 1.4}, {"member": "benzotriazole", "note": "1s of N in benzotriazole, bonded to 2 N, and to Hf of the surface; counted from free benzotriazole's N bonded to 2 N; its sort is unchecked against measurements", "r²SCAN": 1.83, "HSE06": 1.85, "PBEsol": 1.76}], "agreement": {"margin": 0.1, "all methods": {"on_each_member's_sign": {"agree": 2, "disagree": 0}, "on_each_pair's_order": {"agree": 1, "disagree": 0}}, "HSE06 against r²SCAN": {"on_each_member's_sign": {"agree": 2, "disagree": 0}, "on_each_pair's_order": {"agree": 1, "disagree": 0}, "mean_difference": 0.04, "mean_absolute_difference_as_percent_of_the_mean_size": 2.4, "mean_absolute_difference_in_changes_between_members_as_percent_of_their_mean_size": 10.8}, "PBEsol against r²SCAN": {"on_each_member's_sign": {"agree": 2, "disagree": 0}, "on_each_pair's_order": {"agree": 1, "disagree": 0}, "mean_difference": -0.065, "mean_absolute_difference_as_percent_of_the_mean_size": 4.0, "mean_absolute_difference_in_changes_between_members_as_percent_of_their_mean_size": 2.7}}}, {"quantity": "C 1s binding energy from the clean face's vacuum level, in eV", "methods_and_checks": ["Plane-wave PAW DFT in VASP 6.6.1, as the difference of total energies with and without a core hole, corrected on a surface for the hole's periodic images. Each functional takes the same structure, which r²SCAN+rVV10 in our DFT code relaxed, mostly from a learned potential's proposal. Each element's binding energies are tied to one measured line, so the functionals' agreement on their size shows little, and it's their changes between members that test them. The runs have a frozen core, and on our test molecules r²SCAN's 2p shifts of Al, Si, P and S were on average 6 to 7% larger than all-electron PySCF's, by up to 0.6 eV, and some metals' were off by as large a share or more. A small shift whose initial- and final-state parts nearly cancel can be off by a larger one. A member with unlike atoms of an element gives the sort that its note names. Unless the quantity names an element, that atom can be of another element from one member to the next, as the one that binds comes first. Outside metals each face has its own zero, its vacuum level, so a change of binding energy between faces includes that of their potentials, and spectra wouldn't show it as it stands. Members can differ in their site and coverage, and their own records have the known errors."], "members": [{"member": "pyridine", "note": "1s of C in pyridine, bonded to H, N and C; its sort is unchecked against measurements", "r²SCAN": 292.16, "HSE06": 292.26, "PBEsol": 292.14}, {"member": "benzotriazole", "note": "1s of C in benzotriazole, bonded to N and 2 C; its sort is unchecked against measurements", "r²SCAN": 292.74, "HSE06": 292.84, "PBEsol": 292.75}], "agreement": {"margin": 0.1, "all methods": {"on_each_member's_sign": {"agree": 2, "disagree": 0}, "on_each_pair's_order": {"agree": 1, "disagree": 0}}, "HSE06 against r²SCAN": {"on_each_member's_sign": {"agree": 2, "disagree": 0}, "on_each_pair's_order": {"agree": 1, "disagree": 0}, "mean_difference": 0.1, "mean_absolute_difference_as_percent_of_the_mean_size": 0.0, "mean_absolute_difference_in_changes_between_members_as_percent_of_their_mean_size": 0.0}, "PBEsol against r²SCAN": {"on_each_member's_sign": {"agree": 2, "disagree": 0}, "on_each_pair's_order": {"agree": 1, "disagree": 0}, "mean_difference": -0.005, "mean_absolute_difference_as_percent_of_the_mean_size": 0.0, "mean_absolute_difference_in_changes_between_members_as_percent_of_their_mean_size": 5.2}}}, {"quantity": "shift from the substrate's own line, of a surface atom that the species has changed, in eV", "methods_and_checks": ["Plane-wave PAW DFT in VASP 6.6.1, as the difference of total energies with and without a core hole, corrected on a surface for the hole's periodic images. Each functional takes the same structure, which r²SCAN+rVV10 in our DFT code relaxed, mostly from a learned potential's proposal. Each element's binding energies are tied to one measured line, so the functionals' agreement on their size shows little, and it's their changes between members that test them. The runs have a frozen core, and on our test molecules r²SCAN's 2p shifts of Al, Si, P and S were on average 6 to 7% larger than all-electron PySCF's, by up to 0.6 eV, and some metals' were off by as large a share or more. A small shift whose initial- and final-state parts nearly cancel can be off by a larger one. A member with unlike atoms of an element gives the sort that its note names. Unless the quantity names an element, that atom can be of another element from one member to the next, as the one that binds comes first. Outside metals each face has its own zero, its vacuum level, so a change of binding energy between faces includes that of their potentials, and spectra wouldn't show it as it stands. Members can differ in their site and coverage, and their own records have the known errors."], "members": [{"member": "pyridine", "note": "4f7/2 of surface Hf bonded to 3 O and 4 F, and to N of the species; its sort is unchecked against measurements", "r²SCAN": 0.88, "HSE06": 0.91, "PBEsol": 0.84}, {"member": "benzotriazole", "note": "4f7/2 of surface Hf bonded to 3 O and 4 F, and to N of the species; its sort is unchecked against measurements", "r²SCAN": 0.72, "HSE06": 0.74, "PBEsol": 0.69}], "agreement": {"margin": 0.1, "all methods": {"on_each_member's_sign": {"agree": 2, "disagree": 0}, "on_each_pair's_order": {"agree": 1, "disagree": 0}}, "HSE06 against r²SCAN": {"on_each_member's_sign": {"agree": 2, "disagree": 0}, "on_each_pair's_order": {"agree": 1, "disagree": 0}, "mean_difference": 0.025, "mean_absolute_difference_as_percent_of_the_mean_size": 3.1, "mean_absolute_difference_in_changes_between_members_as_percent_of_their_mean_size": 6.3}, "PBEsol against r²SCAN": {"on_each_member's_sign": {"agree": 2, "disagree": 0}, "on_each_pair's_order": {"agree": 1, "disagree": 0}, "mean_difference": -0.035, "mean_absolute_difference_as_percent_of_the_mean_size": 4.4, "mean_absolute_difference_in_changes_between_members_as_percent_of_their_mean_size": 6.3}}}]}